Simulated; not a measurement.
{"formula": "ScPtIn5", "space_group": "P4/mmm", "property": "orbital make-up of the electronic states", "method": {"name": "r²SCAN, with Löwdin's projections of the states", "program": "our DFT code", "known_error": "In our tests on 61 crystals, our DFT code and VASP agreed within 0.05 eV on a centre and 1 point on a share nine times in ten, but another choice of orbitals often changes a share by 10 to 60% of itself, and typically moves a centre by 0.1 eV, or by 0.3 for an early metal's d and 0.7 for a metal's p."}, "notes": ["Our DFT code projects the states on free atoms' orbitals, made orthogonal by Löwdin's method, and our own script averages over energy, so counts and shares are approximate.", "A shell's centre is the mean energy of the middle 80% of its filled states, over all its element's atoms, and its marks are the means around their 10% and 90% points. Its count includes its share of the bonds, so a formally empty shell has one too.", "Energies are from the Fermi level, and states are counted down to −12 eV, or −17 for Sc 3d, In 5s and In 5p. A shell may have gaps between its marks, so its centre is a mean and needn't be a level. Weight in a distant band can pull a mark far out, and the centre too.", "Densities of states are of both spins, and are converged to about 5%, except beside narrow peaks and in dips. Those at the Fermi level are averaged over about 0.1 eV, so beside a steep edge they take in its tail.", "The rest of the states lies in shells that aren't named, such as most elements' outer s, or in no orbital, as between the atoms. Most metals' empty p shells aren't projected on, so their neighbours' counts and shares take in part of that weight.", "The d shell of Sc is wide enough to take in part of the neighbours' states, so its weight in the filled states and at the Fermi level can be too high.", "These states are calculated without spin–orbit coupling, which would split In 5p and Pt 5d."], "structure": {"cell": {"a": 4.633, "c": 7.291}, "sites": [["Sc", "1a", 0, 0, 0], ["Pt", "1b", 0, 0, 0.5], ["In", "1c", 0.5, 0.5, 0], ["In", "4i", 0, 0.5, 0.2901]], "relaxed_in": "r²SCAN", "starting_structure": "a calculated one from the Alexandria database"}, "values": {"filled_shells": {"Sc 3d": {"electrons_per_atom": 2.0, "centre_eV": -1.99, "lower_mark_eV": -5.5, "upper_mark_eV": -0.3}, "Pt 5d": {"electrons_per_atom": 9.0, "centre_eV": -4.01, "lower_mark_eV": -5.5, "upper_mark_eV": -2.4}, "In 5s": {"electrons_per_atom": 1.1, "centre_eV": -6.12, "lower_mark_eV": -9.2, "upper_mark_eV": -1.9}, "In 5p": {"electrons_per_atom": 2.1, "centre_eV": -3.83, "lower_mark_eV": -8.0, "upper_mark_eV": -0.9}}, "states_at_the_fermi_level_per_eV_per_atom": 0.4, "mean_states_per_eV_per_atom_in_ranges_from_the_fermi_level": {"−1.5 to 0 eV": 0.34, "−0.3 to 0 eV": 0.33, "0 to 0.3 eV": 0.41, "0 to 1.5 eV": 0.6}, "shares_at_the_fermi_level_percent": {"In 5p": 42, "Sc 3d": 27, "In 5s": 17, "Pt 5d": 8, "the rest": 6}, "states_at_the_fermi_level_per_eV_per_atom_of_its_element": {"Sc 3d": 0.75, "Pt 5d": 0.21, "In 5s": 0.095, "In 5p": 0.23}}, "ground_state": {"method": "r²SCAN", "program": "our DFT code", "energy_above_hull_meV_per_atom": 29, "magnetic_order": "none"}, "notes_on_the_results": {"notes": ["Within 1.5 eV of the Fermi level the density of states, per eV and atom and averaged over about 0.1 eV, is highest (0.95) at +1.10 eV. Within 1.5 eV of the Fermi level it is lowest (0.28) at −0.30 eV."]}, "run_times": {"this_property": ["Our DFT code, r²SCAN single point with density of states (7 atoms, 320 k-points, 1,764-point k-mesh for the density of states): 39 s on 4 vCPUs (AMD EPYC)."]}}